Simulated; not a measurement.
{"formula": "CdAl4As4Se", "space_group": "R3m", "property": "point defect", "of": {"defect": "interstitial H"}, "method": {"name": "HSE06 supercell at one k-point, with the atoms held where r²SCAN left them after a search in PBEsol, and corrected for its size", "program": "VASP 6.6.1, with our DFT code for the band gap and the permittivities, and pydefect 0.10.1 for the correction", "known_error": "Hydrogen's levels were 0.09 eV from measured ones on average in eight semiconductors."}, "notes": ["Charges from +1 to −1 were calculated, in a supercell of 70 atoms whose images lie 10.7 Å apart. There, at one mean-value k-point, away from Γ, VASP relaxed eleven defect structures with PBEsol, and then, with r²SCAN, the best at each charge that the defect held. A relaxation stops, often at its first step in the second functional, once it is predicted to gain under 4 meV more in the first or 8 meV in the second, and that gain is counted. One that runs out of steps may have up to 50 meV left. The size correction (after Kumagai and Oba) uses a static permittivity of 10.2 to 10.5 by axis.", "Only its likeliest places were calculated, so a lower one may have been missed. Only the nearest neighbours are listed, so longer bonds may be left out.", "The remaining notes are on the crystal's structure and ground state.", "The gap in r²SCAN is typically 20 to 30% too narrow, by our tests."], "values": {"host_band_gap_eV": 2.24, "stable_charges": [1, -1], "transition_levels": [{"charges": "+1/-1", "above_valence_band_eV": 1.19, "below_conduction_band_eV": 1.05}]}, "structure": {"cell": {"a": 4.05, "c": 50.354}, "sites": [["Cd", "3a", 0, 0, 0], ["Al", "3a", 0, 0, 0.1964], ["Al", "3a", 0, 0, 0.4], ["Al", "3a", 0, 0, 0.5944], ["Al", "3a", 0, 0, 0.7982], ["As", "3a", 0, 0, 0.0512], ["As", "3a", 0, 0, 0.2455], ["As", "3a", 0, 0, 0.4491], ["As", "3a", 0, 0, 0.8473], ["Se", "3a", 0, 0, 0.642]], "relaxed_in": "r²SCAN", "starting_structure": "a calculated one, made by putting other elements into a structure from the Materials Project or the Crystallography Open Database and relaxing it with the learned potential PET-OMat"}, "ground_state": {"method": "r²SCAN", "program": "our DFT code", "energy_above_hull_meV_per_atom": 11, "magnetic_order": "none"}, "notes_on_the_results": {"notes": ["VASP then ran HSE06 on three of the defect's structures and on the perfect cell, with the atoms held. Those are the states that were stable in r²SCAN or might become so, and the hybrid hasn't tested any other charge. The valence-band top is the perfect cell's highest level, moved by r²SCAN's step from its k-point to the true top, and the gap of 2.2 eV is HSE06's by our DFT code.", "As the Fermi level rises through the gap, the defect's charge goes from +1 to −1. (+1/−1) lies 1.19 eV above the valence-band top and 1.05 eV below the conduction-band bottom. It takes more than one electron at once (negative U), and there the charge 0 lies 0.98 eV higher.", "Counting from the valence-band top, the study from r²SCAN's energies, in the same gap, has (+1/−1) at 1.13 eV.", "At a charge of +1, it has 1 As at 1.56 Å, and one Cd atom has moved 0.8 Å away from it. At a charge of −1, it has 2 Al at 1.73 to 2.09 Å."]}, "run_times": {"this_property": ["Our DFT code, r²SCAN single point (10 atoms, 49 k-points): 10 s on 4 vCPUs (AMD EPYC).", "Our DFT code, HSE06 single point with band energies (10 atoms, 49 k-points, bands at 1 k-point): 46 s on 16 vCPUs (AMD EPYC).", "Our DFT code, r²SCAN single point with band energies (10 atoms, 100 k-points, bands at 4 k-points): 12 s on 4 vCPUs (AMD EPYC).", "Our DFT code, r²SCAN DFPT Γ-point phonons, permittivity and Born charges with their ground state (10 atoms, 100 k-points, 675-point k-mesh for the density and further k-points of its own for the field's response): 54 s on 16 vCPUs (AMD EPYC).", "pydefect, finite-size charge corrections, 13 runs: 2 to 3 s each on 4 vCPUs, summing to 31 s.", "Its runs, timed or not, include those on the perfect crystal, and the semilocal search for the defect's structures."]}}